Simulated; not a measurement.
{"formula": "EuNi5In", "space_group": "R-3m", "property": "plasma frequency and Fermi velocity", "method": {"name": "r²SCAN", "program": "The DFT code and BoltzTraP2 26.3.1", "known_error": "In our tests on 28 metals, its plasma frequencies missed the measured ones by 13% in the median and were mostly too high, most of all in the magnets Fe and FeSn, at 1.7 and 2.6 times the measured."}, "notes": ["BoltzTraP2 interpolated the bands from 132 irreducible k-points. The sums over the Fermi surface are at 300 K, without spin–orbit coupling. The plasma frequency is Drude's, unscreened. All electrons are taken to have one mean free path λ, which isn't calculated. Correlations that make electrons heavier are left out.", "These are the figures of the magnetic order that is given, and can change much with that order.", "The remaining notes are on the crystal's structure and ground state.", "r²SCAN puts Eu's filled 4f levels too high, which narrows the gap of a compound of divalent Eu or closes it, and its volume can be 5% too small. It also binds trivalent Eu too weakly, by about 0.6 eV for each Eu atom beyond its usual error, in our test against measurement.", "r²SCAN can give a metal moments that are too large, or that the real one lacks, and can choose the wrong order."], "structure": {"cell": {"a": 4.88, "c": 29.474}, "sites": [["Eu", "3a", 0, 0, 0], ["Eu", "3b", 0, 0, 0.5], ["Ni", "6c", 0, 0, 0.1662], ["Ni", "6c", 0, 0, 0.3001], ["Ni", "18h", 0.1659, 0.8341, 0.9007], ["In", "6c", 0, 0, 0.3896]], "relaxed_in": "r²SCAN", "starting_structure": "a measured one from the Crystallography Open Database"}, "values": {"plasma_frequency_eV": 2.8, "rms_fermi_velocity_1e5_m_per_s": 2.07, "resistivity_times_mean_free_path_1e-16_ohm_m2": 15.7, "lowest_plasma_frequency_eV": 2.22, "highest_plasma_frequency_eV": 3.05, "resistivity_times_mean_free_path_along_best_axis_1e-16_ohm_m2": 13.5, "resistivity_times_mean_free_path_along_worst_axis_1e-16_ohm_m2": 23.2, "spin_polarisation_of_current_percent": -28}, "ground_state": {"method": "r²SCAN", "program": "dft", "energy_above_hull_meV_per_atom": 8, "magnetic_order": "ferrimagnetic"}, "notes_on_the_results": {"notes": ["The plasma frequency is 3.05 eV in the ab plane and 2.22 along c, with a root mean square of 2.80.", "The resistivity times λ is 13.5 × 10⁻¹⁶ Ω m² in the ab plane and 23.2 along c, with a harmonic mean of 15.7.", "The mean plasma frequency is 1.68 eV for the majority spin and 2.24 eV for the minority spin, which add in squares. In these sums the two spins have 0.75 and 0.27 states per eV and atom, with root-mean-square velocities of 1.45 and 3.24 × 10⁵ m/s. With one relaxation time, the current's spin polarisation is 28%, in favour of the minority spin."]}, "run_times": {"this_property": ["r²SCAN single point with band energies, 4 runs (14 atoms, 400 k-points, spin-polarised): from 25 s (bands at 50 k-points) to 42 s (bands at 160 k-points) on 16 vCPUs (AMD EPYC), summing to 2.4 min.", "BoltzTraP2, band interpolation and Boltzmann transport, 2 runs (14 atoms, 29 bands): 10 s (50 irreducible k-points) and 10 s (132 irreducible k-points) on 4 vCPUs (AMD EPYC).", "Together these used 39 vCPU-minutes."]}}